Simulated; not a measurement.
{"formula": "LuCu2Si2", "space_group": "I4/mmm", "property": "relaxed structure and formation energy", "method": {"name": "r²SCAN", "program": "dft", "known_error": "On alloys and other crystals with few anions or none in our tests, it missed measured formation enthalpies by 0.05 eV per atom and volumes by 1.5% on average."}, "notes": ["A learned potential took the relaxation's first steps, and DFT finished it. No distortion of lower symmetry was looked for, except any that an order of spins or orbitals brings, so the crystal may be unstable against one.", "The hull is built from a list of measured and predicted phases of these elements, in the same method. Most of those were relaxed by a learned potential and then loosely by DFT, which in a few left the potential's cell as it was.", "In our tests the cohesive energies of 22 transition metals missed by 0.4 eV per atom on average, and a compound carries its elements' errors in proportion.", "The states at the Fermi level are averaged over about 0.1 eV.", "The formation energy is relative to hcp Lu (ferromagnetic in r²SCAN, unlike the real metal; the moments lower it by about 25 meV per atom), fcc Cu and diamond Si.", "Our list of phases has no other structure of this formula, so none was compared."], "values": {"formation_energy_eV_per_atom": -0.573, "energy_above_hull_meV_per_atom": 0, "cohesive_energy_eV_per_atom": 4.86, "band_gap_eV": 0.0, "states_at_fermi_level_per_eV_per_atom": 0.19, "unenhanced_sommerfeld_coefficient_mJ_per_K2_per_mol_of_atoms": 0.45, "density_g_per_cm3": 7.92, "volume_Å3_per_atom": 15.03, "magnetic_order": "none", "dimensions_of_bonding": 3, "is_polar": false, "nearest_neighbours_Å": {"Si–Si": 2.31, "Cu–Si": 2.35, "Lu–Si": 2.98}, "neighbours": {"Lu": "8 Si at 2.98 Å and 8 Cu at 3.15 Å", "Cu": "4 Si at 2.35 Å, 4 Cu at 2.75 Å and 4 Lu at 3.15 Å", "Si": "1 Si at 2.31 Å, 4 Cu at 2.35 Å and 4 Lu at 2.98 Å"}, "shortest_distances_of_other_pairs_Å": {"Lu–Lu": 3.89}, "lowest_mixture_of_other_formulas": [{"formula": "Lu3Cu4Si4", "space_group": "Immm", "share_of_atoms": 0.733, "formation_energy_eV_per_atom": -0.658, "structure_is_from": "the Materials Project"}, {"formula": "Cu4Si", "space_group": "P2_13", "share_of_atoms": 0.167, "formation_energy_eV_per_atom": -0.081, "structure_is_from": "our own calculations"}, {"formula": "Si", "share_of_atoms": 0.1}], "energy_above_that_mixture_meV_per_atom": -77}, "measured": ["Measured: Sommerfeld coefficient 0.46 mJ/(K²·mol of atoms) (polycrystal, low-temperature specific heat).", "Measured: band gap 0 eV (a metal, no gap)."], "structure": {"cell": {"a": 3.889, "c": 9.935}, "sites": [["Lu", "2a", 0, 0, 0], ["Cu", "4d", 0, 0.5, 0.25], ["Si", "4e", 0, 0, 0.3836]], "relaxed_in": "r²SCAN", "before_relaxation": {"source": "a calculated one from the Materials Project", "space_group": "I4/mmm", "cell": {"a": 3.883, "c": 9.953}, "sites": [["Lu", "2a", 0, 0, 0], ["Cu", "4d", 0, 0.5, 0.25], ["Si", "4e", 0, 0, 0.3841]]}}, "notes_on_the_results": {"notes": ["The relaxed crystal is itself among the listed phases, one from the Materials Project, and the Materials Project or the COD lists a sample in its space group.", "No lower state came from starting with parallel spins."]}, "run_times": {"relaxation_and_ground_state": ["r²SCAN single point, 5 runs (5 atoms): from 8 s (147 k-points, spin-polarised) to 44 s (512 k-points, spin-polarised, light settings) on 4 vCPUs (AMD EPYC), summing to 1.8 min.", "r²SCAN relaxation (5 atoms, 512 k-points, 4 steps): 42 s on 4 vCPUs (AMD EPYC).", "r²SCAN single point with band energies (5 atoms, 576 k-points, bands at 284 k-points): 23 s on 4 vCPUs (AMD EPYC).", "Together these used 11 vCPU-minutes."]}}